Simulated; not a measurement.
{"formula": "Na2SrCoO4", "space_group": "I-4", "property": "magnetic ordering temperature, exchange couplings and magnons", "method": {"name": "r²SCAN+U (U = 2.3 eV on Co) fit to collinear orders' energies, with a classical Monte Carlo", "program": "The DFT code and UppASD 6.0.2", "known_error": "On oxides and fluorides with a U it was mostly too low, and came within a quarter of the measured ordering temperature for 7 of 9 in our first test but only 1 of 11 in a second, where it gave 0.1 to 2 times the measured one, and it was far too high for a ferromagnetic iodide."}, "notes": ["The couplings are from the energies of collinear orders, with the relaxed crystal held. 16 runs were made, in cells of up to 32 atoms. The k-meshes have 24 to 60 points.", "The Curie–Weiss temperature is much rougher than an ordering temperature, and can have the wrong sign where couplings compete.", "A coupling's neighbours are the number of such pairs that an atom of its first site has, on average.", "With the same couplings, quantum spins S would have mean-field and Curie–Weiss temperatures (S + 1)/S times as large as these classical ones.", "With a U the couplings and magnons may still be too strong. Classical spins order too low, which can hide that in the temperature.", "The remaining notes are on the crystal's structure and ground state.", "In our tests on oxides, the gap in r²SCAN with a U missed measured ones by 0.5 eV on average, and was about as often too wide as too narrow.", "r²SCAN+U can choose the wrong magnetic order, or give one to a crystal that really has none."], "caution": "Some of these results are doubtful; see the notes after them.", "structure": {"cell": {"a": 5.674, "c": 6.633}, "sites": [["Na", "2a", 0, 0, 0], ["Na", "2c", 0, 0.5, 0.25], ["Sr", "2b", 0, 0, 0.5], ["Co", "2d", 0, 0.5, 0.75], ["O", "8g", 0.2025, 0.2662, 0.795]], "relaxed_in": "r²SCAN+U (U = 2.3 eV on Co)", "starting_structure": "a calculated one from the Alexandria database"}, "values": {"neel_temperature_K": 12, "mean_field_temperature_K": 23, "curie_weiss_temperature_K": -31, "model_keeps_the_order": true, "magnon_bandwidth_meV": 4.3, "fastest_magnon_speed_km_per_s": 2.6, "mean_spins_with_what_they_induce_μB": {"Co": 3.0}, "chief_couplings": [{"pair": "Co–Co", "distance_Å": 5.21, "neighbours": 8, "spins": "half opposed", "J_meV": -0.24}, {"pair": "Co–Co", "distance_Å": 5.67, "neighbours": 4, "spins": "opposed", "J_meV": -1.47}, {"pair": "Co–Co", "distance_Å": 6.63, "neighbours": 2, "spins": "opposed", "J_meV": -0.03}]}, "ground_state": {"method": "r²SCAN+U", "program": "dft", "energy_above_hull_meV_per_atom": 54, "magnetic_order": "antiferromagnetic"}, "notes_on_the_results": {"notes": ["They are fitted to E = −Σ J e·e over pairs of unit vectors, so a positive J favours parallel spins. There are 5 couplings, out to 8.7 Å, which take in those of longer bonds. Of the couplings, 2 are too small to tell from none, and taken as none. The fit misses the energies by 0.02 meV per spin, where those energies span 6.9 meV per spin.", "All of one atom's couplings add up to: Co +5.95 meV. In such a sum each counts as positive where it favours this order. In the model, parallel spins lie 6.9 meV per spin above this order, with the structure held.", "In the model this order is stable against every small turn, so no spiral, canting or other order lies lower.", "In one direction its order has next to no stiffness, since its layers or chains are hardly coupled or since couplings cancel, and a lone layer or chain of such spins never quite orders. So the Monte Carlo's figure is only an estimate: the temperature at which the order spreads across the finite sample that was simulated, or across one of its layers. Whether and where the real crystal orders would depend on its anisotropy and on quantum fluctuations, which are left out.", "The magnons are from linear spin-wave theory without anisotropy. The lowest branch's long waves travel at up to 2.2 km/s. Another branch, with little or no gap, reaches 2.6 km/s, by the same theory in our own scripts. The second is taken as the magnons' speed."]}, "run_times": {"this_property": ["r²SCAN+U single point, 6 runs (spin-polarised): from 13 s (16 atoms, 48 k-points) to 51 s (32 atoms, 3×3×3 k-mesh) on 4 vCPUs (Intel Xeon), summing to 2.5 min.", "r²SCAN+U single point, 10 runs (spin-polarised): from 11 s (16 atoms, 60 k-points) to 31 s (32 atoms, 24 k-points) on 16 vCPUs (Intel Xeon), summing to 3.3 min.", "UppASD, classical Heisenberg Monte Carlo temperature scan with the model's ground state and spin waves (4 spins and 28 couplings per cell, supercells of some thousands of spins): 23 s on 16 vCPUs (Intel Xeon).", "Together these used 69 vCPU-minutes."]}}